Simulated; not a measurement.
{"formula": "CaNiPN", "space_group": "P4/nmm", "property": "optical response and colour of a metal", "method": {"name": "r²SCAN", "program": "dft", "known_error": "In our tests on 21 metals, its reflectance near 633 nm missed the measured one by 4 percentage points in the median, but by 19 to 28 in copper, TiN and AuAl₂, and in an earlier test by 38 in VN."}, "notes": ["The spectrum is that of independent particles, without local fields or spin–orbit coupling. The free electrons' damping isn't calculated, but taken as 0.1 eV. The transitions between bands are smeared by 0.1 eV, and their lifetimes, which would smooth peaks and dips, are left out.", "A reflectance is a flat surface's at normal incidence, and the colour is that of its mirror reflection in daylight. They and ε are means over polarisations. The film is free-standing and has that mean ε, and the sunlight is AM1.5G. The sphere is far smaller than the wavelength, and a value for a range is a mean over photon energy. The dip is the lowest clear local minimum from 390 to 750 nm, and its place is only rough.", "The lowest plasmon is taken as the first energy at which ε₁ rises through zero with an ε₂ under 2, or under 5 if that zero is sharp. The strongest peak of energy loss can lie far higher."], "values": {"unscreened_plasma_energy_of_free_electrons_eV": 3.63, "least_unscreened_plasma_energy_over_polarisations_eV": 1.76, "polarisation_of_plasmon_and_onset": "across c", "lowest_plasmon_eV": 1.74, "interband_onset_eV": null, "width_of_clear_window_above_plasmon_eV": 0.0, "reflectance_percent": {"450 nm": 26, "550 nm": 23, "633 nm": 15, "650 nm": 14}, "permittivity_at_633_nm": {"ε1": 4.8, "ε2": 1.5}, "dip_in_reflectance": {"wavelength_nm": 670, "reflectance_percent": 12}, "interband_ε2": {"0.5 eV": 26, "0.75 eV": 6.4, "1 eV": 3.6, "1.25 eV": 3.0, "1.5 eV": 2.4, "2 eV": 1.5, "3 eV": 6.7, "5 eV": 5.3}, "colour_CIELAB": {"L*": 54, "a*": -8, "b*": -7, "C*": 10}, "sunlight_absorbed_by_an_opaque_piece_percent": 60, "daylight_through_a_10_nm_film_percent": 69, "width_of_hyperbolic_range_eV": 0.31, "absorption_of_a_small_sphere_in_water_um2_per_um3": {"400 to 700 nm": 10, "700 to 1350 nm": 21}, "mean_interband_ε2_from_800_to_2500_nm": 5.9}, "structure": {"origin_choice": 2, "cell": {"a": 3.637, "c": 8.128}, "sites": [["Ca", "2c", 0.25, 0.25, 0.3498], ["Ni", "2a", 0.75, 0.25, 0], ["P", "2c", 0.25, 0.25, 0.8431], ["N", "2c", 0.25, 0.25, 0.6415]], "relaxed_in": "r²SCAN", "starting_structure": "a calculated one, made by putting other elements into a structure from the Materials Project or the Crystallography Open Database and relaxing it with the learned potential PET-OMat"}, "ground_state": {"method": "r²SCAN", "program": "dft", "energy_above_hull_meV_per_atom": 0, "magnetic_order": "none"}, "notes_on_the_results": {"notes": ["The free electrons' plasma energy is 3.63 eV (4.3 across c and 1.8 along c). The plasmon is given for light polarised across c, where the crystal conducts best. With the transitions between bands, the lowest plasmon lies at 1.74 eV, where that polarisation's ε₁ rises through zero and ε₂, with the free electrons' part, is 1.4. By axis, the lowest plasmons are: 1.74 eV across c and none under 8 eV (a zero at 0.35 eV is too damped) along c.", "Up to 8 eV, the mean ε₂ of the transitions between bands has a local peak of 10 at 4.1 eV. For light polarised across c, the ε₂ of the transitions between bands is already over 1 at 0.3 eV, the lowest energy that is looked at, so no onset is given. It is over 1 at the plasmon, so no clear window, in which it would stay under 1, opens there.", "At 633 nm, by axis, ε is 2.7 + 1.7i across c and 9.2 + 1.2i along c. Depending on the polarisation, it reflects 10% across c and 26% along c, a contrast of 16 points.", "Between 0.5 and 5 eV, a small sphere of it in water absorbs with its most prominent peak at 1.54 eV, where its cross-section for each volume is 43 μm² per μm³ and ε is −2.8 + 2.4i for the polarisation that absorbs most. The sphere's plasmon needs ε₁ near −3.5 and a small ε₂.", "From 1.28 eV to 1.59 eV the crystal is hyperbolic: ε₁ is negative for one polarisation and positive for another, and in both larger in size than ε₂. The loss matters least at 1.37 eV, where ε is −4.5 + 3.4i across c and 4.7 + 3.5i along c. Its lower end is set by the positive ε₁, and just beyond it ε is 4.0 + 4.1i along c. Its upper end is set by the negative ε₁, and just beyond it ε is −2.0 + 2.0i across c."]}, "run_times": {"this_property": ["r²SCAN single point with independent-particle optics (8 atoms, 576 k-points, 55 empty bands): 6.1 min on 4 vCPUs (AMD EPYC)."]}}